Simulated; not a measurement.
{"material": "amorphous Sc₃₇Hf₃₅Zr₂₈ oxynitride with 12% N", "nominal_atomic_percent": {"Hf": 12.9, "N": 7.58, "O": 55.55, "Sc": 13.64, "Zr": 10.32}, "how_its_cells_were_made": "The learned potential PET-MAD-S 1.6 cooled 6 melts of about 100 atoms (starting temperature 4300 to 4500 K) at 94 to 300 K/ps, with its pressure corrected to DFT's, to 45% of their starting temperature, and then to 300 K in a few ps. VASP, in r²SCAN+rVV10 without spin, then relaxed each glass's atoms and volume at 0 K. Springs kept the hot anions from pairing. So fast a quench leaves more disorder than a real glass has, and the composition may really crystallise or unmix.", "cell": "Number 1 of 6. One cell's values scatter about the glass's.", "atoms_in_the_cell": {"Hf": 13, "N": 8, "O": 57, "Sc": 14, "Zr": 11}, "structure": {"method": "A learned potential's quench, last relaxed in r²SCAN+rVV10 by our DFT code.", "cubic_cell_side_angstrom": 10.766, "positions_angstrom": {"Hf": [[4.01, 5.55, 9.93], [8.22, 3.57, 3.31], [1.99, 8.45, 6.81], [5.0, 0.84, 2.9], [4.28, 5.95, 6.56], [9.53, 3.29, 6.47], [2.15, 0.97, 1.13], [9.68, 7.06, 1.92], [1.81, 9.95, 4.02], [10.67, 5.87, 5.56], [7.49, 5.85, 5.78], [9.63, 10.54, 1.58], [0.64, 4.4, 0.78]], "N": [[0.5, 9.25, 5.47], [9.07, 4.66, 4.87], [8.89, 9.54, 3.19], [7.58, 6.96, 1.81], [6.26, 10.32, 4.0], [5.52, 10.23, 1.43], [7.24, 9.65, 8.8], [0.05, 4.78, 7.32]], "O": [[1.83, 2.84, 2.01], [8.5, 2.06, 7.67], [4.57, 9.09, 10.0], [3.62, 4.26, 5.58], [10.37, 7.06, 3.84], [10.12, 10.48, 8.27], [4.42, 0.57, 8.89], [10.35, 8.6, 0.71], [10.14, 3.51, 2.4], [1.5, 8.38, 8.79], [2.72, 4.12, 10.74], [2.18, 9.76, 0.42], [5.58, 9.98, 6.76], [9.8, 1.83, 4.86], [5.09, 8.02, 2.72], [0.42, 2.19, 7.2], [1.86, 1.24, 9.91], [5.19, 5.21, 1.05], [9.18, 7.01, 6.31], [6.12, 7.18, 6.73], [10.35, 3.31, 10.12], [7.97, 9.71, 0.58], [5.87, 1.92, 6.96], [8.45, 1.4, 2.29], [6.53, 4.85, 4.14], [2.2, 10.48, 7.4], [4.33, 1.39, 4.89], [1.02, 4.08, 4.89], [0.62, 0.41, 2.46], [0.76, 5.76, 9.93], [7.96, 4.25, 9.76], [7.45, 3.85, 1.49], [3.99, 1.74, 0.81], [0.91, 6.15, 1.79], [8.59, 10.38, 5.98], [7.21, 7.71, 4.52], [3.21, 7.11, 0.26], [4.35, 6.86, 4.75], [3.14, 2.37, 7.53], [5.89, 4.64, 6.65], [1.84, 6.67, 5.71], [7.24, 2.35, 4.63], [3.14, 5.27, 8.1], [3.22, 10.75, 2.64], [5.13, 2.86, 3.03], [9.71, 0.81, 10.64], [9.06, 7.26, 9.23], [1.57, 1.03, 4.89], [2.3, 8.35, 2.81], [9.47, 5.53, 0.62], [8.22, 4.68, 7.39], [3.85, 7.88, 7.42], [5.1, 3.82, 9.43], [5.84, 6.51, 9.59], [6.99, 1.66, 9.78], [3.35, 9.51, 5.28], [3.43, 5.24, 2.89]], "Sc": [[2.82, 10.02, 9.29], [5.32, 6.05, 3.01], [0.01, 1.55, 9.1], [5.69, 8.23, 8.45], [6.04, 10.7, 10.31], [0.06, 0.32, 6.34], [9.29, 8.53, 5.0], [6.74, 3.42, 8.29], [3.87, 3.71, 1.7], [1.29, 7.53, 10.63], [2.13, 6.53, 3.52], [8.4, 2.55, 0.18], [3.7, 2.4, 9.47], [1.99, 3.84, 6.85]], "Zr": [[5.43, 8.63, 5.17], [7.13, 5.58, 0.36], [9.09, 9.22, 9.55], [3.88, 8.88, 1.3], [3.95, 0.64, 6.72], [5.32, 3.18, 5.17], [9.7, 5.33, 9.03], [8.07, 0.5, 4.18], [6.97, 8.93, 2.34], [7.29, 0.4, 7.45], [0.68, 2.51, 3.75]]}}, "density": {"method": "The volume that VASP's r²SCAN+rVV10 gave after the learned potential's quench.", "known_error": "It was 4% from the measured density (root mean square) in 45 oxide glasses and dense films.", "g_per_cm3": 6.62}, "thermal_conductivity": {"method": "Calculated by the harmonic theory of Allen and Feldman, in r²SCAN+rVV10 without spin, by our plane-wave PAW DFT code. That relaxed the cell's atoms again at its volume, to 0.003 eV/Å, and found its force constants by perturbation theory, at 500 eV and Γ. They were interpolated to 4×4×4 wavevectors, with the long-ranged forces of the Born charges. A mode's diffusivity sums its couplings to the others by the heat flux, and we gave that sum's delta function a Gaussian's standard deviation of 1.1 meV, which is four spacings of the lower half of the modes. The modes have Bose–Einstein statistics, and the structure is frozen at every temperature. Anharmonicity, the long free paths of sound waves, any electrons' heat and a film's interfaces are left out.", "known_error": "It usually reads low, and it failed its check on films. For about 55 bulk oxide glasses at room temperature, it gave a median 0.8 of the measured value, and 0.65 to 1.1 for eight in ten. About a quarter of those were measured as diffusivities, which we multiplied by our own heat capacities. For 19 oxide and nitride films the median was 0.8 too, but that range was 0.5 to 1.6, and it predicted the changes between one laboratory's films no better than assuming none. In–Zn and In–Ga–Zn oxides read 0.45 to 0.75, and no oxide of Hf or Zr could be checked. Other temperatures are nearly unchecked, and the cold values can be much lower still, as Si₃N₄'s was at 100 K.", "at_300_k_w_per_m_k": 0.954, "along_x_y_and_z_at_300_k_w_per_m_k": [0.948, 0.978, 0.937], "by_temperature_w_per_m_k": {"100 K": 0.443, "150 K": 0.64, "200 K": 0.783, "250 K": 0.884, "300 K": 0.954, "400 K": 1.04, "500 K": 1.09, "600 K": 1.12}}, "dielectric_response": {"method": "Perturbation theory in r²SCAN+rVV10 by our DFT code, on a shifted 2×2×2 mesh, with the ions' part from the harmonic modes at Γ. One soft mode can dominate that part in a cell.", "known_error": "These weren't themselves checked against measurements. In 356 oxide cells both constants were a median 2% above those of a method in VASP, whose static constant erred by about 25% against measured oxides. That one was 1.6 to 1.8 times too high for five of nine films with much La or Zr, and only 0.4 to 0.6 of the four highest measured constants, those of Nb₂O₅, SrTa₂O₆, LaLuO₃ and a bismuth borate.", "electronic_dielectric_constant": 4.96, "static_dielectric_constant": 23.4, "mean_born_charges_e": {"Hf": 4.95, "N": -3.23, "O": -2.61, "Sc": 3.9, "Zr": 5.05}}, "notes_on_the_results": {"remarks": ["1 of the 6 melts showed Bragg peaks at first, and ended amorphous only when cooled again, faster."]}, "run_times": ["r²SCAN+rVV10 relaxation, perturbation theory with a field and Allen–Feldman sums in our DFT code (103 atoms): 818 s on 16 vCPUs (AMD EPYC)."]}